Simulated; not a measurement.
{"formula": "ScMg2Zn9", "space_group": "R-3m", "property": "plasma frequency and Fermi velocity", "method": {"name": "r²SCAN", "program": "The DFT code and BoltzTraP2 26.3.1", "known_error": "In our tests on 28 metals, its plasma frequencies missed the measured ones by 13% in the median and were mostly too high, most of all in the magnets Fe and FeSn, at 1.7 and 2.6 times the measured."}, "notes": ["BoltzTraP2 interpolated the bands from 132 irreducible k-points. The sums over the Fermi surface are at 300 K, without spin–orbit coupling. The plasma frequency is Drude's, unscreened. All electrons are taken to have one mean free path λ, which isn't calculated. Correlations that make electrons heavier are left out."], "values": {"plasma_frequency_eV": 4.52, "rms_fermi_velocity_1e5_m_per_s": 5.87, "resistivity_times_mean_free_path_1e-16_ohm_m2": 15.4, "lowest_plasma_frequency_eV": 4.44, "highest_plasma_frequency_eV": 4.56, "resistivity_times_mean_free_path_along_best_axis_1e-16_ohm_m2": 14.6, "resistivity_times_mean_free_path_along_worst_axis_1e-16_ohm_m2": 17.5}, "structure": {"cell": {"a": 5.134, "c": 24.863}, "sites": [["Sc", "3a", 0, 0, 0], ["Mg", "6c", 0, 0, 0.1409], ["Zn", "3b", 0, 0, 0.5], ["Zn", "6c", 0, 0, 0.3333], ["Zn", "18h", 0.1647, 0.8353, 0.2493]], "relaxed_in": "r²SCAN", "starting_structure": "a calculated one from the Alexandria database"}, "ground_state": {"method": "r²SCAN", "program": "dft", "energy_above_hull_meV_per_atom": 15, "magnetic_order": "none"}, "notes_on_the_results": {"notes": ["The plasma frequency is 4.56 eV in the ab plane and 4.44 along c, with a root mean square of 4.52. On their own k-mesh, these sums have 0.36 states per eV and atom at the Fermi level.", "The resistivity times λ is 14.6 × 10⁻¹⁶ Ω m² in the ab plane and 17.5 along c, with a harmonic mean of 15.4."]}, "run_times": {"this_property": ["r²SCAN single point with band energies (12 atoms, 256 k-points, bands at 58 k-points): 24 s on 4 vCPUs (AMD EPYC).", "r²SCAN single point with band energies, 2 runs (12 atoms, 256 k-points): 6 s (bands at 132 k-points) and 21 s (bands at 320 k-points) on 16 vCPUs (AMD EPYC).", "BoltzTraP2, band interpolation and Boltzmann transport, 2 runs (12 atoms, 5 bands): 6 s (58 irreducible k-points) and 6 s (132 irreducible k-points) on 4 vCPUs (AMD EPYC).", "Together these used 9.6 vCPU-minutes."]}}